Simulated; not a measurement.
{"material": "amorphous SiO₂/largely crystalline HfO₂ with an oxide layer of 75% Tc and 25% Nb", "family": "dipole layers between amorphous silica and largely crystalline hafnia", "design": {"dopant": "Nb", "codopant": "Tc", "share": 75}, "added_cations_1e14_per_cm2": {"Nb": 1.81, "Tc": 5.44}, "method": "Learned potentials made this structure. NEP89 quenched the two films, and PET-MAD relaxed them, and then, with every mass set to 25 u, melted the middle of the stack at 5000 K, held it at 3200 K for 4.5 ps, cooled it to 1400 K in 9 ps and then to 100 K, and relaxed it. r²SCAN at 500 eV (PAW, Γ point, dipole correction) then relaxed it for up to 12 steps, towards 0.12 eV/Å. Atoms tagged 0 stayed where the potentials put them, and those tagged 2 moved as one body. The undoped stacks' and crystalline oxides' values were calculated beforehand in the DFT code, with the same PAW files. A threshold shift is the vacuum step of a blank, which is the same stack with a layer of HfO₂, less this stack's. In trials with Tc alone, no chain of bonds joined the silica to the hafnia in 8 of 11 cells. The shift of such a cell is that of two separate faces with the oxide between them, and not of a bonded gate stack.", "check_against_measurements": "This method missed its check: for six elements, differences between mean shifts were 0.32 V off, where 0.25 was allowed and predicting no change gives 0.44. That supports a large change's direction, and not its size. The other quantities are unchecked. No measured shift was compared for Nb. No measured shift was compared for Tc.", "limits": "There is no silicon channel, gate metal or fixed charge, and the layer was put at the interface by hand. The potentials have no explicit long-range electrostatics. PET-MAD's energies favour large dipoles more than r²SCAN's do, so it probably exaggerates differences between layers. The slab's free faces can set its gap. The melt's height is fixed by an assumed volume for each oxide, which the added thickness mostly repeats.", "note": "This is one small glass. Its step scatters from glass to glass by 0.6 to 1.2 V, depending on the layer, so only the mean of many is a prediction. A state's shares are as the DFT code divides it among the atoms, and another division would give other shares.", "zero_of_the_shifts": "The blank only adds HfO₂ to HfO₂, which should shift nothing, yet its vacuum step lies 0.26 ± 0.05 V from that of the stack with no layer, for an unknown cause. So the zero of these shifts is unsure by about that much, and those from the blank were mostly more negative than the measured ones.", "left_out_of_the_mean_because": "the gap was under 0.2 eV", "r2SCAN": {"vacuum_step_hafnia_less_silica_eV": -3.006, "slab_gap_eV": 0.095, "highest_filled_state_shares": {"O": 0.96, "Si": 0.04, "Hf": 0.0, "Nb": 0.0, "Tc": 0.0}, "lowest_empty_state_shares": {"O": 0.49, "Si": 0.0, "Hf": 0.04, "Nb": 0.0, "Tc": 0.48}, "threshold_shift_V": 1.388, "largest_force_left_eV_per_angstrom": 0.101, "dopants": {"Nb": {"effective_coordination_number": 4.43, "oxygen_bond_angstrom": 1.894, "share_of_its_oxygens_on_Si": 0.75, "share_of_its_oxygens_on_Hf": 0.0}, "Tc": {"effective_coordination_number": 4.05, "oxygen_bond_angstrom": 1.74, "share_of_its_oxygens_on_Si": 0.04, "share_of_its_oxygens_on_Hf": 0.48}}, "Si_O_Si_bridges": 45, "oxygens_on_one_Si": 7, "O_O_bonds": 0}, "structure_from_the_learned_potentials": {"cell_angstrom": [10.5, 10.5, 32.0], "elements": "O O O O Si O Si O O O O O Si O O Si Si Si O Si Si O O O Si O Si O O Si O O O Si O O O O O Si Si O O Si O O O O O Si Si O O O O O O Si Si O Si O O O Si Si O O Si O O Si O O Hf Hf O O O O O O O O O Hf Hf O Hf O Hf Hf Hf Hf O O Hf O Hf O O O O O O O O Hf Hf O Hf Hf Hf O O O Hf O O O O O O Hf O Hf O O O O O O Hf Hf O O O Hf O O O O Hf Hf Nb O O O O O O Tc O Tc O O O O Nb O O O Tc O O O O Tc O O O O O Tc O Tc O O", "tags": "1011000011011110101110010000111011011111000100010111010000001110010100101121121211222112121112222122121112122222112222212112111112122121111222121111111111111111111111111111111111", "positions_angstrom": [[3.256, 9.549, 12.325], [8.443, 6.073, 7.95], [5.942, 3.899, 11.793], [2.348, 7.1, 13.209], [9.724, 2.888, 8.431], [2.887, 0.908, 8.135], [4.263, 3.494, 7.103], [10.034, 6.24, 5.94], [0.4, 9.301, 10.361], [5.201, 0.578, 11.891], [4.219, 4.968, 6.436], [7.345, 7.095, 10.228], [3.767, 1.683, 9.254], [4.315, 5.826, 10.743], [9.797, 6.367, 10.288], [7.697, 0.242, 5.961], [3.584, 0.617, 12.043], [8.454, 5.959, 6.316], [7.412, 1.606, 11.006], [0.39, 5.151, 10.181], [4.524, 4.645, 11.844], [3.634, 6.554, 8.298], [2.22, 6.694, 6.134], [2.826, 1.568, 13.112], [1.938, 1.7, 7.049], [7.77, 4.581, 5.726], [6.352, 8.117, 6.22], [4.83, 7.526, 6.076], [7.697, 4.606, 10.041], [6.206, 0.686, 10.608], [8.637, 3.271, 12.13], [3.028, 2.708, 6.347], [8.908, 8.741, 8.944], [8.359, 6.005, 9.535], [8.655, 2.882, 7.243], [9.48, 1.96, 9.733], [2.594, 7.089, 20.969], [3.023, 6.274, 16.106], [3.016, 1.232, 10.622], [9.067, 1.824, 11.337], [7.491, 9.409, 8.604], [9.236, 10.458, 5.517], [0.541, 7.594, 8.034], [10.01, 9.354, 11.766], [6.641, 9.567, 5.488], [3.904, 3.24, 8.695], [10.012, 4.357, 9.066], [6.768, 9.784, 9.997], [6.643, 8.289, 7.803], [3.099, 6.41, 9.822], [7.512, 4.31, 11.637], [2.517, 7.695, 10.673], [7.672, 0.173, 7.595], [8.902, 8.217, 12.096], [0.144, 10.117, 7.802], [0.609, 8.67, 5.633], [5.844, 3.1, 6.932], [0.024, 8.908, 8.882], [0.727, 7.261, 6.434], [7.322, 1.73, 5.408], [7.641, 7.273, 11.805], [0.257, 2.077, 12.047], [1.828, 5.46, 9.546], [1.306, 0.767, 5.877], [0.179, 10.134, 6.172], [2.199, 8.352, 12.15], [0.671, 2.4, 7.85], [7.722, 5.763, 12.421], [3.73, 6.478, 6.7], [7.495, 7.1, 5.674], [5.302, 1.235, 9.37], [7.357, 3.101, 6.315], [7.613, 7.851, 20.778], [2.634, 0.037, 20.865], [7.392, 7.106, 26.164], [1.011, 3.68, 22.491], [8.879, 10.432, 16.698], [8.54, 1.856, 26.591], [5.218, 7.033, 20.883], [8.866, 3.607, 24.778], [7.528, 1.82, 22.67], [10.223, 8.89, 22.724], [3.29, 5.352, 26.589], [0.892, 3.603, 24.586], [0.853, 8.855, 26.544], [1.218, 0.171, 22.42], [8.956, 1.821, 21.224], [8.541, 8.854, 26.592], [6.395, 3.61, 22.417], [6.141, 3.608, 24.579], [3.79, 5.418, 21.25], [3.919, 1.65, 21.148], [3.697, 8.846, 21.223], [7.392, 3.606, 26.165], [3.296, 8.859, 26.588], [6.1, 8.857, 26.533], [4.732, 8.858, 25.058], [7.691, 3.461, 20.823], [9.984, 8.856, 25.069], [3.295, 1.856, 26.587], [10.161, 5.027, 18.884], [3.612, 3.606, 24.77], [1.847, 4.274, 14.142], [0.466, 2.298, 18.783], [2.208, 8.85, 22.681], [3.616, 7.106, 24.778], [7.503, 5.865, 19.216], [4.731, 1.858, 25.058], [7.395, 0.104, 26.165], [0.851, 1.857, 26.546], [9.983, 1.857, 25.07], [2.145, 3.604, 26.168], [6.468, 0.015, 22.54], [2.298, 2.012, 22.37], [8.864, 7.109, 24.773], [6.095, 5.357, 26.536], [2.145, 7.106, 26.169], [6.142, 7.104, 24.577], [0.894, 7.109, 24.584], [5.043, 5.413, 22.911], [3.615, 0.109, 24.771], [4.829, 3.57, 21.117], [9.621, 8.929, 19.493], [2.15, 0.105, 26.17], [7.058, 9.14, 18.444], [6.505, 7.2, 22.544], [6.338, 3.403, 18.475], [10.256, 1.907, 22.93], [5.025, 1.779, 22.91], [0.848, 5.36, 26.537], [4.968, 8.797, 22.877], [8.538, 5.359, 26.588], [4.729, 5.355, 25.06], [6.269, 7.367, 19.108], [6.099, 1.859, 26.532], [7.56, 8.834, 23.018], [10.322, 5.322, 22.983], [8.756, 5.266, 20.647], [5.19, 7.008, 17.402], [8.868, 0.106, 24.779], [0.894, 0.105, 24.589], [6.143, 0.105, 24.579], [1.082, 7.022, 22.44], [9.979, 5.359, 25.064], [2.963, 5.794, 14.365], [10.156, 3.585, 20.948], [1.966, 4.203, 17.733], [4.254, 5.151, 19.102], [4.161, 8.504, 19.109], [3.061, 8.96, 16.636], [3.872, 2.204, 19.061], [6.002, 8.459, 14.24], [6.439, 1.01, 17.101], [9.151, 8.904, 21.082], [0.781, 8.949, 12.685], [4.469, 5.22, 13.402], [9.995, 6.989, 21.122], [10.349, 0.221, 21.01], [1.672, 3.088, 12.568], [2.107, 4.076, 20.463], [2.331, 5.272, 22.673], [8.354, 1.268, 19.072], [7.704, 0.208, 17.853], [2.088, 7.035, 18.332], [5.162, 0.03, 20.968], [7.543, 5.46, 22.315], [4.532, 7.699, 14.618], [0.964, 3.883, 19.039], [4.411, 3.682, 16.683], [3.263, 3.678, 11.627], [5.843, 10.1, 14.506], [7.21, 7.882, 15.25], [9.25, 0.245, 11.897], [4.693, 3.604, 18.33], [6.358, 8.054, 12.498], [3.466, 7.668, 17.608], [7.977, 10.39, 21.12], [0.734, 4.536, 11.613]]}, "structure_after_r2SCAN": {"cell_angstrom": [10.5, 10.5, 32.0], "elements": "O O O O Si O Si O O O O O Si O O Si Si Si O Si Si O O O Si O Si O O Si O O O Si O O O O O Si Si O O Si O O O O O Si Si O O O O O O Si Si O Si O O O Si Si O O Si O O Si O O Hf Hf O O O O O O O O O Hf Hf O Hf O Hf Hf Hf Hf O O Hf O Hf O O O O O O O O Hf Hf O Hf Hf Hf O O O Hf O O O O O O Hf O Hf O O O O O O Hf Hf O O O Hf O O O O Hf Hf Nb O O O O O O Tc O Tc O O O O Nb O O O Tc O O O O Tc O O O O O Tc O Tc O O", "tags": "1011000011011110101110010000111011011111000100010111010000001110010100101121121211222112121112222122121112122222112222212112111112122121111222121111111111111111111111111111111111", "positions_angstrom": [[3.27, 9.541, 12.341], [8.443, 6.073, 7.95], [5.953, 3.935, 11.82], [2.299, 7.078, 13.133], [9.724, 2.888, 8.431], [2.887, 0.908, 8.135], [4.263, 3.494, 7.103], [10.034, 6.24, 5.94], [0.4, 9.301, 10.368], [5.215, 0.571, 11.903], [4.219, 4.968, 6.436], [7.347, 7.087, 10.275], [3.764, 1.683, 9.247], [4.307, 5.85, 10.76], [9.798, 6.368, 10.3], [7.697, 0.242, 5.961], [3.598, 0.612, 12.042], [8.454, 5.959, 6.316], [7.396, 1.617, 10.984], [0.387, 5.153, 10.172], [4.516, 4.642, 11.823], [3.634, 6.554, 8.298], [2.22, 6.694, 6.134], [2.852, 1.569, 13.117], [1.938, 1.7, 7.049], [7.77, 4.581, 5.726], [6.352, 8.117, 6.22], [4.83, 7.526, 6.076], [7.707, 4.61, 10.058], [6.201, 0.677, 10.6], [8.647, 3.243, 12.143], [3.028, 2.708, 6.347], [8.906, 8.742, 8.972], [8.358, 6.012, 9.535], [8.655, 2.882, 7.243], [9.476, 1.953, 9.726], [1.854, 6.514, 21.184], [2.658, 6.174, 16.149], [3.019, 1.22, 10.626], [9.045, 1.814, 11.313], [7.491, 9.409, 8.604], [9.236, 10.458, 5.517], [0.541, 7.594, 8.034], [10.006, 9.364, 11.766], [6.641, 9.567, 5.488], [3.904, 3.24, 8.695], [10.012, 4.357, 9.066], [6.765, 9.774, 10.006], [6.643, 8.289, 7.803], [3.102, 6.426, 9.812], [7.533, 4.3, 11.648], [2.526, 7.734, 10.637], [7.672, 0.173, 7.595], [8.91, 8.22, 12.132], [0.144, 10.117, 7.802], [0.609, 8.67, 5.633], [5.844, 3.1, 6.932], [0.024, 8.908, 8.882], [0.727, 7.261, 6.434], [7.322, 1.73, 5.408], [7.678, 7.242, 11.843], [0.29, 2.035, 12.002], [1.831, 5.476, 9.567], [1.306, 0.767, 5.877], [0.179, 10.134, 6.172], [2.187, 8.38, 12.104], [0.671, 2.4, 7.85], [7.787, 5.735, 12.453], [3.73, 6.478, 6.7], [7.495, 7.1, 5.674], [5.292, 1.22, 9.371], [7.357, 3.101, 6.315], [6.912, 7.43, 21.041], [1.906, -0.53, 21.12], [6.603, 6.529, 26.41], [0.273, 3.093, 22.727], [8.144, 10.079, 16.92], [7.751, 1.279, 26.838], [4.505, 6.462, 21.168], [8.077, 3.031, 25.025], [6.757, 1.254, 22.94], [9.438, 8.4, 22.96], [2.501, 4.776, 26.836], [0.103, 3.026, 24.832], [0.064, 8.279, 26.791], [0.486, -0.388, 22.663], [8.198, 1.261, 21.488], [7.752, 8.277, 26.838], [5.637, 3.06, 22.689], [5.352, 3.031, 24.826], [3.076, 4.862, 21.474], [3.188, 1.087, 21.371], [2.971, 8.27, 21.407], [6.603, 3.029, 26.412], [2.507, 8.283, 26.834], [5.31, 8.281, 26.779], [3.943, 8.281, 25.305], [6.971, 2.915, 21.139], [9.194, 8.28, 25.316], [2.506, 1.28, 26.834], [9.467, 4.6, 19.253], [2.822, 3.029, 25.017], [1.839, 4.295, 14.082], [-0.205, 1.889, 18.84], [1.427, 8.267, 22.897], [2.827, 6.53, 25.025], [6.796, 5.374, 19.659], [3.942, 1.281, 25.305], [6.606, -0.472, 26.411], [0.062, 1.281, 26.793], [9.194, 1.28, 25.317], [1.356, 3.028, 26.415], [5.706, -0.546, 22.805], [1.55, 1.449, 22.596], [8.075, 6.532, 25.02], [5.306, 4.78, 26.782], [1.356, 6.529, 26.416], [5.353, 6.528, 24.824], [0.105, 6.532, 24.831], [4.275, 4.834, 23.171], [2.826, -0.468, 25.018], [4.115, 3.015, 21.358], [9.038, 8.342, 19.762], [1.361, -0.471, 26.417], [6.478, 8.632, 18.686], [5.752, 6.645, 22.822], [5.699, 2.91, 18.731], [9.504, 1.318, 23.178], [4.245, 1.212, 23.156], [0.058, 4.784, 26.783], [4.18, 8.238, 23.112], [7.748, 4.782, 26.835], [3.94, 4.779, 25.307], [5.55, 6.883, 19.363], [5.31, 1.282, 26.778], [6.759, 8.28, 23.331], [9.536, 4.714, 23.178], [8.074, 4.658, 20.994], [4.679, 6.591, 17.605], [8.079, -0.471, 25.026], [0.105, -0.472, 24.836], [5.354, -0.471, 24.825], [0.384, 6.438, 22.691], [9.19, 4.783, 25.311], [2.893, 5.804, 14.308], [9.465, 2.939, 21.155], [1.262, 3.939, 17.975], [3.591, 4.643, 19.343], [3.613, 7.952, 19.374], [2.763, 8.803, 16.913], [3.2, 1.691, 19.301], [5.918, 8.282, 14.356], [5.637, 0.482, 17.444], [8.464, 8.363, 21.318], [0.788, 8.983, 12.688], [4.406, 5.212, 13.393], [9.236, 6.48, 21.445], [9.622, -0.35, 21.225], [1.674, 3.059, 12.518], [1.4, 3.531, 20.688], [1.574, 4.708, 22.908], [7.621, 0.759, 19.382], [6.984, -0.26, 18.108], [1.481, 6.865, 18.366], [4.446, -0.508, 21.199], [6.796, 4.924, 22.615], [4.41, 7.545, 14.716], [0.278, 3.445, 19.232], [3.734, 3.173, 16.952], [3.28, 3.653, 11.589], [5.795, 9.922, 14.641], [7.079, 7.665, 15.39], [9.235, 0.248, 11.902], [4.05, 3.088, 18.585], [6.38, 7.951, 12.635], [2.933, 7.318, 17.652], [7.271, 9.826, 21.425], [0.725, 4.505, 11.598]]}, "run_times": ["melt and quench of 2 cells with the learned potential PET-MAD, 64 runs (178 atoms): 2,289 to 5,426 s each on 4 vCPUs (AMD EPYC, Intel Xeon).", "r²SCAN relaxation, 127 runs (178 atoms): 216 to 880 s each on 16 vCPUs (AMD EPYC, Intel Xeon).", "HSE06 single point, 4 runs (178 atoms): 954 to 1,669 s each on 16 vCPUs (AMD EPYC, Intel Xeon)."]}